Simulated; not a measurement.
{"property": "adsorption energy beyond DFT", "adsorbate": "AlMe3", "adsorbate_name": "trimethylaluminium", "adsorbate_formula": "C3H9Al", "surface": "bare Ta(110)", "series": ["Adsorption of the methylaluminium chlorides on bare Ta(110), changing the number of Cl", "Adsorption of compounds of Al on bare Ta(110), changing the ligands", "Adsorption of the compounds MMe3 on bare Ta(110), changing the central atom M", "Adsorption of AlMe3 on the close-packed faces of bare metals, changing the metal"], "definition": "The energy of the slab with one adsorbate, less those of the relaxed clean slab and the free adsorbate, so that a negative one means binding. It has no zero-point, thermal or spin–orbit term.", "slab": "The slab was cut from the bulk crystal, with 4 atomic layers. The lowest 2 are held at the bulk's places. Its cell has 64 Ta, and one adsorbate on one side, which is 0.81 per nm².", "structures": "A value beyond DFT is from single points in our DFT code on r²SCAN+rVV10's lattice and structures, and not at its own minimum. The structure with the adsorbate is the lowest found in which it stays whole, from poses that learned potentials proposed. 2 of its C are each bonded to 1 Ta of the surface; its Al is bonded to 3 Ta of the surface; 2 of its H are each bonded to 1 Ta of the surface.", "methods": {"RPA": "Exact exchange and the RPA's correlation on PBEsol's orbitals, with PAW, cutoffs of 570 eV for the orbitals and 200 eV for the response, and our DFT code's own corrections for that cutoff and for the mesh. It takes the whole slab, without spin, in a cell 24 Å high, with a shifted 2×2 mesh, and the free adsorbate in a box. The slab has Fermi–Dirac smearing of 0.1 eV.", "the functionals": "Plane-wave PAW DFT in our DFT code, with a dipole correction and Gaussian smearing of 0.2 eV, extrapolated to none. r²SCAN+rVV10 relaxed the slabs at a cutoff of 570 eV with a shifted 3×3 mesh. rev-vdW-DF2 and vdW-DF2 each relaxed the lowest structure and its references again, with no search of its own (so a looser form may be lower in it) and with the slab scaled to its own lattice, at 510 eV (570 for vdW-DF2). VASP 6.6.1 repeated the main single points at 600 eV, from two starts of the spins and with a free moment. Its slabs had real-space projectors, and each of their starts began with a rough run in RPBE. The free adsorbate is in a box, at Γ with 0.01 eV of smearing, relaxed from a conformer that the learned potential OrbMol chose. Our DFT code's cutoffs are the middle of a smooth edge, and its single points have its search for lower electronic states. The slab's runs have no spin."}, "known_errors": {"beyond DFT": "This sort of face and adsorbate is unchecked against measurements. Against 16 measured energies of NH₃ and small organic molecules on Cu, Ag, Au and Pt, RPA erred by 0.12 eV (18%) on average, and missed our marks for changes between like cases; r²SCAN+rVV10 erred by 0.22 eV (31%) in the same cases. In tests of convergence alone, a finer mesh or a higher response cutoff moved the RPA by 0.01 eV (1%) on average.", "the functionals": "Against 16 measured energies of NH₃ and small organic molecules on Cu, Ag, Au and Pt, r²SCAN+rVV10 failed our check. It missed them by 0.22 eV on average (31% of their mean), always binding too strongly, and changes between like cases by 0.22 eV (42%). The other methods' errors in the energies were 11% in rev-vdW-DF2, 34% in vdW-DF2 and 55% in RPBE (4 cases). None of those adsorbates had Al. Against the RPA on its own structures, on Cu, Ru, Mo and TiN, r²SCAN+rVV10 bound molecules more strongly by 0.42 eV on average (44%, in 38 cases), and atoms and radicals by 0.45 eV (12%, in 17). rev-vdW-DF2 did so by 21% and 13%. In 70 random cases, two searches that were at least as thorough as this one differed by over 0.05 eV in five (by up to 1.2 eV, or about 50%), and in a sixth only one of them found a minimum with the molecule whole. So a lower structure is missed in a few per cent or more. In 25 cases, 1.3 to 2 times the area moved the energy by 0.02 eV on average (1%), and 0.19 at most. On ten metallic faces two more held layers moved CO's and O's energies by 0.06 eV on average (2%), and by 0.13 at most."}, "notes": ["The energies count from a single molecule, but its vapour can be largely dimers or larger clusters, from which it would bind less strongly.", "In r²SCAN+rVV10 the search also met a lower product of a reaction, so the whole adsorbate is at best metastable."], "adsorption_energy_eV": {"RPA": -1.48, "r²SCAN+rVV10": -2.14, "rev-vdW-DF2": -1.73, "vdW-DF2": -0.78}, "agreement": "All the methods agree on the sign.", "structure": {"about": "In Å, from the slab's nearest atom, with z along the outward normal.", "cell_ang": [[11.41, 0.0, 0.0], [-3.803, 10.757, 0.0], [0.0, 0.0, 28.0]], "adsorbate": ["Al -1.39 1.15 2.15", "C -3.09 -0.09 2.42", "H -3.34 0.55 3.27", "H -2.85 -1.08 2.80", "H -4.09 -0.19 1.92", "C -1.30 2.39 3.67", "H -2.17 3.05 3.69", "H -0.41 3.02 3.61", "H -1.26 1.85 4.62", "C 0.15 -0.24 2.39", "H -0.34 -1.00 3.02", "H 0.86 -0.87 1.77", "H 0.83 0.34 3.02"], "nearest_atoms_of_the_slab": ["Ta 0.00 0.00 0.00", "Ta -2.90 0.00 0.09", "Ta -5.76 -0.03 -0.29", "Ta 0.96 -2.78 -0.25", "Ta -0.99 2.65 -0.28", "Ta 2.86 -0.04 -0.25", "Ta -4.80 -2.74 -0.28", "Ta -3.86 2.68 -0.24", "Ta -1.97 -2.68 -0.31", "Ta 3.79 -2.75 -0.24"]}, "run_times": ["the RPA on PBEsol's orbitals, in our DFT code, 2 runs (64 to 77 atoms): 279 to 306 s each on one H200.", "the RPA on PBEsol's orbitals, for the free adsorbate, in our DFT code (13 atoms): 27 s on one H100."]}